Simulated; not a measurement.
{"formula": "Ba2In2Se5", "space_group": "Pbca", "property": "relaxed structure and ground state", "method": {"name": "MS2", "program": "VASP 6.6.1", "in_general": "The crystal is relaxed with density functional theory in VASP, a plane-wave PAW code, using MS2, a meta-GGA functional, with spin. DFT starts from a learned potential's guess (PET-MAD or PET-OMat) where that lies near the starting structure, and from the starting structure too where the guess goes far. A few collinear magnetic orders are tried wherever a moment survives, and the relaxation keeps the starting symmetry unless such an order lowers it. All this is at 0 K, for perfectly ordered crystals, without zero-point energy, spin–orbit coupling, a Hubbard U or long-range dispersion forces. VASP gives the energies, forces and stresses, and our own optimiser moves the atoms and the cell, with the stress corrected for the finite cutoff. In our tests, runs on one structure settled in states up to 0.17 eV per atom apart, and volumes were up to 8% too small."}, "structure": {"cell": {"a": 12.348, "b": 13.722, "c": 13.256}, "sites": [["Ba", "8c", 0.003, 0.1918, 0.0289], ["Ba", "8c", 0.2501, 0.6896, 0.7466], ["In", "8c", 0.0599, 0.5514, 0.196], ["In", "8c", 0.2264, 0.029, 0.4657], ["Se", "8c", 0.0031, 0.7274, 0.2185], ["Se", "8c", 0.0685, 0.5725, 0.8919], ["Se", "8c", 0.0918, 0.0251, 0.877], ["Se", "8c", 0.2356, 0.0416, 0.1454], ["Se", "8c", 0.2405, 0.2133, 0.4893]], "relaxed_in": "MS2", "starting_structure": "a measured one from the Crystallography Open Database", "before_relaxation": {"space_group": "Pbca", "cell": {"a": 12.225, "b": 13.657, "c": 13.182}, "sites": [["Ba", "8c", 0.0049, 0.1926, 0.0299], ["Ba", "8c", 0.2496, 0.6904, 0.744], ["In", "8c", 0.0602, 0.5511, 0.1957], ["In", "8c", 0.2281, 0.0267, 0.4651], ["Se", "8c", 0.0022, 0.7264, 0.2174], ["Se", "8c", 0.0675, 0.5734, 0.8928], ["Se", "8c", 0.0906, 0.0261, 0.876], ["Se", "8c", 0.2334, 0.0431, 0.1449], ["Se", "8c", 0.2403, 0.2113, 0.4874]]}}, "values": {"volume_Å3_per_atom": 31.2, "density_g_per_cm3": 5.32, "formation_energy_eV_per_atom": -1.344, "band_gap_eV": 1.8, "least_direct_gap_eV": 1.8, "magnetic_order": "none"}, "measured": ["Measured at an unlisted temperature: a = 12.225 Å, b = 13.657 Å and c = 13.182 Å (Eisenmann and Hofmann, Zeitschrift für anorganische und allgemeine Chemie 580, 151, 1990; COD 1539701). The relaxed volume is 2.1% larger. In the measured cell, the relaxed fractional coordinates put every atom within 0.04 Å of its measured place."], "notes_on_the_results": {"notes": ["Relaxed Ba₂In₂Se₅: space group Pbca, 72 atoms in the primitive cell, 31.20 Å³ per atom, 5.32 g/cm³", "Neighbours: Ba1 has 8 Se at 3.24 to 3.86 Å. Ba2 has 8 Se (7 at 3.28 to 3.48 and 1 at 3.93 Å) [1 more Se at 4.63 Å]. In1 and In2 have 4 Se at 2.53 to 2.65 Å [InSe₄, with angles of 94 to 129°]. Se1 and Se5 have 1 In at 2.53 to 2.55 Å and 4 Ba at 3.25 to 3.48 Å. Se2 has 2 In at 2.59 and 2.60 Å (106° apart) and 2 Ba at 3.36 and 3.51 Å. Se3 has 2 In at 2.64 and 2.65 Å (115° apart) and 3 Ba (1 at 3.24, 1 at 3.43 and 1 at 3.45 Å). Se4 has 2 In at 2.62 Å (95° apart) and 3 Ba (1 at 3.45, 1 at 3.86 and 1 at 3.93 Å). The shortest In–In distance is 3.84 Å.", "Formation energy: −1.344 eV per atom, from bcc Ba (space group Im-3m), tetragonal In (space group I4/mmm) and trigonal Se (space group P3_121).", "Magnetism: no moments survive from a start with parallel spins.", "Band gap (MS2): 1.80 eV, direct, at Γ."]}, "run_times": {"this_calculation": ["The learned potential PET-MAD, first guess at the structure, which DFT may not use (72 atoms): 16 s on 4 vCPUs (Intel Xeon).", "VASP, MS2 single point, 2 runs (72 atoms): 42 min (2 k-points, spin-polarised, light settings) and 2.4 h (3×3×3 k-mesh) on 16 vCPUs (AMD EPYC).", "The learned potential PET-OMat, finite-difference Hessian to precondition DFT's relaxation (72 atoms): 18 s on 4 vCPUs (AMD EPYC).", "VASP, MS2 relaxation (72 atoms, 2 k-points, 3 steps): 68 min on 16 vCPUs (AMD EPYC).", "VASP, MS2 single point with band energies, unfinished (72 atoms, 4 k-points): 6.0 h on 16 vCPUs (AMD EPYC).", "VASP, MS2 single point with band energies (72 atoms, 3×3×3 k-mesh, bands at 47 k-points): 4.0 h on 32 vCPUs (AMD EPYC).", "Together these used 292 vCPU-hours."]}}